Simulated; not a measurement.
{"formula": "Cs2SrPbCl6", "space_group": "Fm-3m", "property": "relaxed structure and formation energy", "method": {"name": "r²SCAN+rVV10", "program": "dft"}, "notes": ["A learned potential took the relaxation's first steps, and DFT finished it. No distortion of lower symmetry was looked for, except any that an order of spins or orbitals brings, so the crystal may be unstable against one.", "The values with spin–orbit coupling rest on a further run, with no atom moved. All the others leave it out. In our tests on four compounds of Pb, formation energies lay 0.12 eV per atom below measured enthalpies on average without the coupling, and 0.03 below with it.", "The hull is built from a list of measured and predicted phases of these elements, in the same method. Most of those were relaxed by a learned potential and then loosely by DFT, which in a few left the potential's cell as it was.", "Without spin–orbit coupling, which lowers free atoms of Tl, Pb, Bi and Po, the cohesive energy is too high.", "The formation energy is relative to bcc Cs, fcc Sr (ferromagnetic in r²SCAN+rVV10, unlike the real metal; the moments lower that metal by about 8 meV per Sr atom), fcc Pb and Cl₂ molecules.", "Our list of phases has no other structure of this formula, so none was compared.", "Without spin–orbit coupling, the gap in r²SCAN+rVV10 of a halide of Tl or Pb is typically about 10% too narrow.", "With spin–orbit coupling a gap in r²SCAN+rVV10 is usually too narrow, so it needn't be nearer the real one than the gap without."], "structure": {"cell": {"a": 11.267}, "sites": [["Cs", "8c", 0.25, 0.25, 0.25], ["Sr", "4a", 0, 0, 0], ["Pb", "4b", 0.5, 0.5, 0.5], ["Cl", "24e", 0.2494, 0, 0]], "relaxed_in": "r²SCAN+rVV10", "before_relaxation": {"source": "a calculated one from the Alexandria database", "space_group": "Fm-3m", "cell": {"a": 11.471}, "sites": [["Cs", "8c", 0.25, 0.25, 0.25], ["Sr", "4a", 0, 0, 0], ["Pb", "4b", 0.5, 0.5, 0.5], ["Cl", "24e", 0.2493, 0, 0]]}}, "values": {"formation_energy_eV_per_atom": -2.236, "energy_above_hull_meV_per_atom": 39, "cohesive_energy_eV_per_atom": 3.68, "band_gap_eV": 4.73, "gap_is_direct": true, "least_direct_gap_eV": 4.73, "density_g_per_cm3": 3.59, "volume_Å3_per_atom": 35.76, "magnetic_order": "none", "formation_energy_with_spin_orbit_eV_per_atom": -2.204, "band_gap_with_spin_orbit_eV": 3.95, "least_direct_gap_with_spin_orbit_eV": 3.95, "dimensions_of_bonding": 3, "is_polar": false, "nearest_neighbours_Å": {"Sr–Cl": 2.81, "Pb–Cl": 2.82, "Cs–Cl": 3.98}, "neighbours": {"Cs": "12 Cl at 3.98 Å [CsCl₁₂ cuboctahedron]", "Sr": "6 Cl at 2.81 Å [SrCl₆ octahedron]", "Pb": "6 Cl at 2.82 Å [PbCl₆ octahedron]", "Cl": "1 Sr at 2.81 Å, 1 Pb at 2.82 Å and 4 Cs at 3.98 Å"}, "lowest_mixture_of_other_formulas": [{"formula": "CsSr2Cl5", "space_group": "P2_1/c", "share_of_atoms": 0.4, "formation_energy_eV_per_atom": -2.806, "structure_is_by_analogy": true}, {"formula": "Cs4PbCl6", "space_group": "R-3c", "share_of_atoms": 0.314, "formation_energy_eV_per_atom": -2.113, "structure_is_from": "the Materials Project"}, {"formula": "CsPb2Cl5", "space_group": "I4/mcm", "share_of_atoms": 0.286, "formation_energy_eV_per_atom": -1.71, "structure_is_from": "the Materials Project"}], "energy_above_that_mixture_meV_per_atom": 39}, "notes_on_the_results": {"notes": ["Through its 6 Cl, Sr shares corners with 6 Pb. Through its 6 Cl, Pb shares corners with 6 Sr. That count leaves out Cs.", "No moments survive from a start with parallel spins.", "The band gap is direct, at L."], "on_the_method": {"known_error": "On compounds with a large volume per atom in our tests, it missed measured formation enthalpies by 0.06 eV per atom and volumes by 1.7% on average. Its competing phases and elements may have used any of our builds. Put on one zero, their energies agreed within 0.13 meV per atom in nine of ten, but about one magnetic run in fifty ended in another state."}}, "run_times": {"relaxation_and_ground_state": ["The learned potential PET-MAD, first guess at the structure, which DFT may not use (10 atoms): 12 s on 4 vCPUs (AMD EPYC).", "r²SCAN+rVV10 single point, 2 runs (10 atoms): 8 s (16 k-points) and 15 s (3×3×3 k-mesh, spin-polarised) on 4 vCPUs (Intel Xeon).", "r²SCAN+rVV10 relaxation (10 atoms, 3×3×3 k-mesh, 5 steps): 22 s on 4 vCPUs (Intel Xeon).", "r²SCAN+rVV10 relaxation (10 atoms, 5×5×5 k-mesh, 2 steps): 5 s on 16 vCPUs (Intel Xeon).", "r²SCAN+rVV10 single point with band energies, 2 runs (10 atoms, 3×3×3 k-mesh): 14 s (bands at 3 k-points) and 17 s (bands at 21 k-points) on 4 vCPUs (Intel Xeon).", "r²SCAN+rVV10+SOC single point with band energies, 2 runs (10 atoms, 16 k-points): 5 s (bands at 7 k-points) and 5 s (with a search for the band edges over many further k-points) on 16 vCPUs.", "Together these used 9.9 vCPU-minutes."]}}